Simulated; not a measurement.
{"series": "Ions by the loss of X from Zn(OH2)X2, in the gas", "what_changes": "the ligand X", "about": "These values are gathered from the members' own records, and the series may have further members that aren't given here. A pair of members is compared in the methods that have both. The methods disagree on it if two put it in opposite orders, each by more than any stated margin, and it's otherwise too close to tell if one is within that margin. Signs are counted likewise. A percentage is null where the mean size is within the margin. Agreement between methods doesn't show that they're right.", "quantities": [{"quantity": "the threshold at 0 K of dissociative attachment, with the electron on what is lost, in eV"}, {"quantity": "the threshold at 0 K of dissociative ionisation, in eV", "methods_and_checks": ["A threshold is the least energy that an electron has to bring for the parts at rest, with no barrier or resonance calculated, and a negative one means that the step gives out energy. Single points in PySCF, in a triple-zeta basis with diffuse functions (quadruple zeta for CCSD(T)), on ωB97X-D3(BJ) structures, with a shared spin–orbit shift and, unless the value is vertical, zero-point energy. A member may never have been made. Each ion has the lowest form that any start reached. Other isomers weren't searched for, and may lie lower. The check that follows covers only the members that are marked as within it. On 16 measured thresholds of dissociative ionisation (of halomethanes, three hydrides and three carbonyls), ωB97M-V is off by a mean of 0.25 eV (2.1%), which passes the limit of 3% that was set beforehand, as do its trends."], "members": [{"member": "e⁻ + ZnEt2(OH2) → ZnEt(OH2)⁺ + C2H5 + 2 e⁻ (X = Et)", "ωB97M-V": 8.35, "PBE0-D3(BJ)": 8.23, "r²SCAN-D4": 8.19, "B2GP-PLYP-D3(BJ)": 8.25, "CCSD(T)": 8.42}, {"member": "e⁻ + ZnCl2(OH2) → ZnCl(OH2)⁺ + Cl + 2 e⁻ (X = Cl)", "ωB97M-V": 11.29, "PBE0-D3(BJ)": 11.27, "r²SCAN-D4": 11.4, "B2GP-PLYP-D3(BJ)": 11.23, "CCSD(T)": 11.3}], "agreement": {"margin": 0.05, "all methods": {"on_each_member's_sign": {"agree": 2, "disagree": 0}, "on_each_pair's_order": {"agree": 1, "disagree": 0}}, "PBE0-D3(BJ) against ωB97M-V": {"on_each_member's_sign": {"agree": 2, "disagree": 0}, "on_each_pair's_order": {"agree": 1, "disagree": 0}, "mean_difference": -0.07, "mean_absolute_difference_as_percent_of_the_mean_size": 0.7, "mean_absolute_difference_in_changes_between_members_as_percent_of_their_mean_size": 3.4}, "r²SCAN-D4 against ωB97M-V": {"on_each_member's_sign": {"agree": 2, "disagree": 0}, "on_each_pair's_order": {"agree": 1, "disagree": 0}, "mean_difference": -0.025, "mean_absolute_difference_as_percent_of_the_mean_size": 1.4, "mean_absolute_difference_in_changes_between_members_as_percent_of_their_mean_size": 9.2}, "B2GP-PLYP-D3(BJ) against ωB97M-V": {"on_each_member's_sign": {"agree": 2, "disagree": 0}, "on_each_pair's_order": {"agree": 1, "disagree": 0}, "mean_difference": -0.08, "mean_absolute_difference_as_percent_of_the_mean_size": 0.8, "mean_absolute_difference_in_changes_between_members_as_percent_of_their_mean_size": 1.4}, "CCSD(T) against ωB97M-V": {"on_each_member's_sign": {"agree": 2, "disagree": 0}, "on_each_pair's_order": {"agree": 1, "disagree": 0}, "mean_difference": 0.04, "mean_absolute_difference_as_percent_of_the_mean_size": 0.4, "mean_absolute_difference_in_changes_between_members_as_percent_of_their_mean_size": 2.0}}}, {"quantity": "the threshold at 0 K of dissociative attachment, with the electron on what remains, in eV"}]}